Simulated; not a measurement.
{"step": "MoH2(Cp)* → MoH(Cp)* + H*", "abbreviations": {"Cp": "cyclopentadienyl, C5H5"}, "face": "Mo(110)", "about": "Part of a network of reactions for the thermal atomic layer deposition of Mo on itself. The slab was cut from the crystal at rev-vdW-DF2's lattice (a = 3.149 Å), and is 6.7 Å thick, with its lowest 50% of atoms held. In rev-vdW-DF2's tests of this slab with Cl, CO and an adatom, a finer k-mesh than the energies' moved an energy of adsorption by up to 0.03 eV (1.5%), a wider cell (where the site was the same) by 0.02 eV (0.8%), and more held layers by 0.02 eV (0.9%), where the percentages are of those energies' mean size. ", "method": "Plane-wave PAW DFT in our DFT code. rev-vdW-DF2 made the structures and vibrations, from starts that learned potentials proposed, and r²SCAN+rVV10, optB88-vdW and RPBE are single points on those structures. optB88-vdW is close kin to rev-vdW-DF2, so their agreement shows little, and RPBE has no dispersion, so it binds large fragments too weakly. A star marks what is adsorbed. Each fragment is alone in its cell on a clean face, where a film that grows is crowded and rough. Energies are electronic, with no zero-point energy unless they say so. The slab is Mo64, with its lowest 32 atoms held, in a cell of 1.12 nm² by 25 Å, with a dipole correction. Its k-mesh is 2×2 shifted for structures and 3×3 for energies, which are extrapolated from a Gaussian smearing of 0.2 eV. Each energy had a search for lower electronic states. rev-vdW-DF2's also tested for a magnet, and the other methods have spin only where it found one. Wavenumbers are with the slab held still, so by the reduced mass the stretch of a bond to one of its atoms is too low, by up to about half where that atom is much the lighter. Reactants and products are each at their lowest found, and apart, from runs that aren't among those timed here. Atoms count as bonded within 1.22 times the sum of their covalent radii plus 0.1 Å, and hollows of different stacking aren't told apart.", "search": "The learned potential PET-MAD began 18 scans and 40 guesses with the bonds half made, and refined the lowest, which it also tried at 24 other places. Another learned potential climbed from 32 copies of the lowest tops. DFT tried 4 of the lowest paths, and a lower one may exist. Moves between sites and conformers are taken to be faster than the step. One calculator jumped between all these structures, which is the likely cause of any warning on its trajectory's energy.", "known_errors": ["Against 15 barriers of small molecules on Ru, Rh, Ir and NiAl, derived from measurements (three are those of functionals that match molecular beams, one of them RPBE), the mean absolute error was 0.41 eV (46% of the mean size) in rev-vdW-DF2, 0.50 (55%) in r²SCAN+rVV10, 0.35 (39%) in optB88-vdW and 0.16 (18%) in RPBE. On average rev-vdW-DF2 put the 7 from the gas 0.56 eV (77%) too low, the 5 splittings on the surface 0.29 eV (31%) too low and the 3 recombinations 0.28 eV (22%) too high. In rev-vdW-DF2, 29 differences between them of over 0.2 eV (0.87 on average) were 58% off, and 86% had the right sign. So rev-vdW-DF2 missed our pass mark (0.2 eV and 25%, with differences under 50% off and 85% right in sign). RPBE met it. Trends between faces are barely tested. No measured case had a halogen, a precursor or a large ligand, or was on Mo or a silicide.", "In all 26 whole reactions that were checked against tabulated enthalpies (of metal halides, carbonyls and RuO₄), all four methods put the way from the gaseous precursor to the film too far uphill, by a mean 1.6 to 1.9 eV a molecule (47% to 57% of the mean size). Their spread doesn't show this error, and how it's shared among the steps is unknown.", "A random 162 steps were searched again on PET-MAD alone, about three times as hard and from another seed. In rev-vdW-DF2 its top was over 0.1 eV lower (about 14% of a typical barrier) in 24, and that much higher in 11. Only 10 of the lower ones were converged saddles that lead to the products, and those were at most 0.5 eV lower.", "As a test of the program alone, VASP made r²SCAN+rVV10 single points on the same structures for 1099 steps of smaller fragments without spin. Its barriers differed from our DFT code's by a mean 0.004 eV (0.6% of their mean size), and by at most 0.03."], "outcome": "The top is a saddle that was converged on DFT's forces, with a negative curvature along its mode. DFT relaxations from its two sides gave the structures before and after it. Those could stop at 0.05 eV/Å, so either may be a shelf and no true minimum.", "top_above_the_reactants_eV": {"rev-vdW-DF2": 0.37, "r²SCAN+rVV10": 0.38, "optB88-vdW": 0.36, "RPBE": 0.37, "range": "0.02 eV, 5% of their mean size (0.02 eV without RPBE)"}, "reaction_energy_eV": {"rev-vdW-DF2": -0.16, "r²SCAN+rVV10": -0.14, "optB88-vdW": -0.04, "RPBE": 0.46, "range": "0.62 eV, 310% of their mean size (0.12 eV without RPBE)", "signs": "differ, but only by RPBE's"}, "rates": {"about": "By transition-state theory, at kT/h over the highest in free energy of the top and the two sides, with no tunnelling, diffusion or count of equivalent paths. Where two fragments meet, a constant is per site, and is to be multiplied by both coverages. The adsorbate's atoms vibrate harmonically on a rigid slab, with imaginary modes and those under 50 cm⁻¹ raised to that, which understates the entropy of what is loosely bound.", "°C": [200, 300, 400], "forward": {"rev-vdW-DF2_zero_point_change_to_the_top_eV": -0.05, "rev-vdW-DF2_prefactor_over_the_top_at_300_°C_per_s": "1.5e+13", "log10_rate_constant_per_s": {"rev-vdW-DF2": [9.8, 10.4, 10.9], "r²SCAN+rVV10": [9.7, 10.3, 10.8], "optB88-vdW": [9.8, 10.5, 10.9], "RPBE": [8.8, 9.5, 10.0], "range": [1.0, 1.0, 0.9], "range_without_RPBE": [0.1, 0.2, 0.1]}}, "backward": {"rev-vdW-DF2_zero_point_change_to_the_top_eV": 0.09, "rev-vdW-DF2_prefactor_over_the_top_at_300_°C_per_s": "9.6e+13", "log10_rate_constant_per_s": {"rev-vdW-DF2": [7.3, 8.5, 9.4], "r²SCAN+rVV10": [7.5, 8.6, 9.5], "optB88-vdW": [8.7, 9.7, 10.3], "RPBE": [13.0, 13.1, 13.1], "range": [5.7, 4.6, 3.7], "range_without_RPBE": [1.4, 1.2, 0.9]}}}, "in_rev-vdW-DF2": {"apart": {"MoH2(Cp)*": "Mo to 4 Mo; H to 2 Mo (×2)", "MoH(Cp)*": "Mo to 4 Mo; C to 2 Mo (×2); C to 1 Mo (×3); H to 1 Mo", "H*": "H to 3 Mo"}, "along_the_path": {"before": {"eV_against_the_top_on_the_structures_mesh": -0.33, "parting_Mo1–H13_Å": 1.92, "bonded": "Mo to 4 Mo; H to 2 Mo (×2)"}, "top": {"eV_against_the_top_on_the_structures_mesh": 0.0, "parting_Mo1–H13_Å": 2.98, "bonded": "Mo to 4 Mo; H to 2 Mo (×2)"}, "after": {"eV_against_the_top_on_the_structures_mesh": -0.31, "parting_Mo1–H13_Å": 3.6, "bonded": "Mo to 4 Mo; H to 2 Mo; H to 3 Mo"}}, "at_the_top": {"bonds_to_the_slab_Å": {"Mo1–Mo(s)": [2.51, 2.53, 2.7, 3.12], "H12–Mo(s)": [1.96, 2.12], "H13–Mo(s)": [1.93, 1.95]}, "own_bonds_Å": {"Mo1–C2": 2.42, "Mo1–C4": 2.4, "C2–C4": 1.42, "Mo1–C6": 2.34, "C4–C6": 1.43, "Mo1–C8": 2.34, "C6–C8": 1.43, "Mo1–C10": 2.39, "C2–C10": 1.42, "C8–C10": 1.43, "Mo1–H12": 1.92}, "bader_charge_e": -0.65, "bader_charges_e": {"Mo1": 0.57, "C2": -0.12, "C4": -0.12, "C6": -0.15, "C8": -0.14, "C10": -0.13}, "work_function_eV": {"clean": 4.84, "with_it": 4.36}, "d_band_centre_of_the_bonded_atoms_when_clean_eV": -0.21, "largest_move_of_a_slab_atom_Å": 0.11, "wavenumbers_cm-1": "646i 41 44 48 102 118 162 301 308 327 575 583 600 771 780 788 813 819 860 874 969 982 993 993 1041 1047 1104 1188 1208 1242 1333 1346 1409 1409 3127 3132 3141 3146 3154", "structure_Å": "Mo1 0.00 0.00 1.94; C2 1.13 0.83 3.92; H3 2.21 0.94 3.95; C4 0.21 1.82 3.49; H5 0.45 2.83 3.17; C6 -1.11 1.27 3.56; H7 -2.04 1.79 3.35; C8 -0.99 -0.07 4.07; H9 -1.81 -0.76 4.24; C10 0.39 -0.33 4.28; H11 0.82 -1.28 4.62; H12 0.53 -1.80 1.50; H13 2.87 -0.04 1.12; Mo(s) -0.73 -1.47 0.04; Mo(s) -1.60 1.17 0.11; Mo(s) 2.04 -1.44 0.07; Mo(s) 1.17 1.19 0.04; Mo(s) 3.93 1.17 0.01"}}, "notes": ["In RPBE the top lies below the reactants or the products, so the barrier is only the rise to the higher of those."], "notes_on_the_results": {"doubts": ["MoH(Cp)* has a ring that lies on the slab, and holds its Mo by only one carbon, so it's well on the way to splitting."]}, "run_times": ["a search for a fragment's poses with the learned potential PET-MAD (77 atoms): 481 s on 16 vCPUs (AMD EPYC).", "a search for a step's saddles with the learned potential PET-MAD (77 atoms): 505 s on 16 vCPUs (AMD EPYC).", "rev-vdW-DF2 search for a saddle and its ends in our DFT code, with the learned potential PET-MAD choosing the steps, 2 runs (77 atoms): 625 to 2,686 s each on 16 vCPUs (AMD EPYC).", "rev-vdW-DF2 relaxation of a slab in our DFT code (64 atoms): 29 s on 16 vCPUs (AMD EPYC).", "rev-vdW-DF2 single point on a slab in our DFT code, with a search for lower electronic states, 3 runs (64 to 77 atoms): 20 to 381 s each on 16 vCPUs (AMD EPYC).", "r²SCAN+rVV10 single point on a slab in our DFT code, with a search for lower electronic states, 2 runs (64 to 77 atoms): 166 to 255 s each on 16 vCPUs (AMD EPYC).", "optB88-vdW single point on a slab in our DFT code, with a search for lower electronic states, 2 runs (64 to 77 atoms): 41 to 73 s each on 16 vCPUs (AMD EPYC).", "RPBE single point on a slab in our DFT code, with a search for lower electronic states, 2 runs (64 to 77 atoms): 45 to 55 s each on 16 vCPUs (AMD EPYC).", "searches for saddles and their ends with a learned potential, and not DFT (77 atoms): 18 s on one shared H100.", "rev-vdW-DF2 force constants of an adsorbate by finite differences in our DFT code, 3 runs (77 atoms): 437 to 602 s each on 16 vCPUs (AMD EPYC)."]}